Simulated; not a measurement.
{"formula": "Sr2Rh3PdGa4", "space_group": "P-4m2", "property": "plasma frequency and Fermi velocity", "method": {"name": "r²SCAN", "program": "The DFT code and BoltzTraP2 26.3.1", "known_error": "In our tests on 28 metals, its plasma frequencies missed the measured ones by 13% in the median and were mostly too high, most of all in the magnets Fe and FeSn, at 1.7 and 2.6 times the measured."}, "notes": ["BoltzTraP2 interpolated the bands from 276 irreducible k-points. The sums over the Fermi surface are at 300 K, without spin–orbit coupling. The plasma frequency is Drude's, unscreened. All electrons are taken to have one mean free path λ, which isn't calculated. Correlations that make electrons heavier are left out."], "values": {"plasma_frequency_eV": 3.83, "rms_fermi_velocity_1e5_m_per_s": 5.23, "resistivity_times_mean_free_path_1e-16_ohm_m2": 18.3, "lowest_plasma_frequency_eV": 3.02, "highest_plasma_frequency_eV": 4.18, "resistivity_times_mean_free_path_along_best_axis_1e-16_ohm_m2": 15.5, "resistivity_times_mean_free_path_along_worst_axis_1e-16_ohm_m2": 28.6}, "structure": {"cell": {"a": 4.323, "c": 10.22}, "sites": [["Sr", "2g", 0, 0.5, 0.2471], ["Rh", "1a", 0, 0, 0], ["Rh", "2g", 0, 0.5, 0.6249], ["Pd", "1b", 0.5, 0.5, 0], ["Ga", "1c", 0.5, 0.5, 0.5], ["Ga", "1d", 0, 0, 0.5], ["Ga", "2g", 0, 0.5, 0.873]], "relaxed_in": "r²SCAN", "starting_structure": "a calculated one from the Alexandria database"}, "ground_state": {"method": "r²SCAN", "program": "dft", "energy_above_hull_meV_per_atom": 33, "magnetic_order": "none"}, "notes_on_the_results": {"notes": ["The plasma frequency is 4.18 eV in the ab plane and 3.02 along c, with a root mean square of 3.83. On their own k-mesh, these sums have 0.39 states per eV and atom at the Fermi level.", "The resistivity times λ is 15.5 × 10⁻¹⁶ Ω m² in the ab plane and 28.6 along c, with a harmonic mean of 18.3."]}, "run_times": {"this_property": ["r²SCAN single point with band energies (10 atoms, 256 k-points, bands at 50 k-points): 28 s on 4 vCPUs (AMD EPYC).", "r²SCAN single point with band energies, 4 runs (10 atoms, 256 k-points): from 15 s (bands at 126 k-points) to 31 s (bands at 320 k-points) on 16 vCPUs (AMD EPYC), summing to 90 s.", "BoltzTraP2, band interpolation and Boltzmann transport, 3 runs (10 atoms, 10 bands): from 8 s (126 irreducible k-points) to 11 s (276 irreducible k-points) on 4 vCPUs (Intel Xeon), summing to 29 s.", "Together these used 28 vCPU-minutes."]}}